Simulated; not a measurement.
{"property": "binding of a point defect to a dislocation", "host": "SiC", "host_structure": "zinc-blende", "dislocation": "30° Shockley partial", "burgers_vector": "1/6⟨112⟩, 1.78 Å long", "line": "⟨110⟩", "glide_plane": "{111}", "core": "C core", "form": "glide set, with its core atoms paired along the line", "defect": "N in place of Si", "series": ["Substitutes for Si, and its vacancy, at the 30° Shockley partial (C core) in 3C-SiC, by defect", "N in place of Si at the dislocations of 3C-SiC, by dislocation"], "definition": "The defect's energy in the perfect crystal less that at its best place found at the core, each over the same cell without it, so that a positive value means attraction. The defect is defined by the atoms added and removed, and may take any shape. The main value has the Fermi level at the middle of each method's own gap, and on each side the charge that HSE06 makes stable there, among those found. The cores' own bands keep their filling. The guest has left its site and is bonded to Si, as when it changes places with a neighbour, both at the core and in the perfect crystal. No start had the guest and that neighbour far apart, which may be lower still.", "cell": "A periodic cell of 576 atoms, 12.3 Å long along the line, has two straight dislocations of opposite sign, joined by a ribbon of intrinsic stacking fault. Each lies 15 Å from the nearest other, and the cell was strained to cancel its mean stress, except along the line. The two cores are chemically unlike. One dislocation takes the defect.", "method": "Plane-wave PAW DFT in our DFT code, at 0 K, with no vibrations or spin–orbit coupling. Every run has a cutoff of 330 eV (the middle of its fade, and below the program's default for many elements) and Gaussian smearing of 0.01 eV. r²SCAN relaxed the structures, at its own lattice. The values in HSE06 and a dielectric-dependent r²SCAN hybrid (15.3% exact exchange, which is 1/ε∞ in r²SCAN) are single points on those. Each supercell's energy follows our DFT code's search for lower electronic states, magnetic ones included. The reference is a perfect supercell of 576 atoms with the same length along the line. Forces are under 0.02 eV/Å, at the k-point (¼, ¼, ¼). Charged cells have Kumagai and Oba's correction, with r²SCAN's static permittivity (a mean of 9.8), and the two cells are aligned by the potential at the atoms farthest from the cores. A charge counts only where our own test finds its carriers bound to the defect, and not spread through the cell or along a core. A carrier that only a hybrid's own relaxation would trap is missed.", "search": "At the core the learned potential PET-MAD made 67 relaxations, from unlike sites and from random leaps. At each charge of the main search another learned potential relaxed 47 starts. DFT relaxed 39 structures: the lowest of those and some sites picked for their strain or bonding, and at other charges its own lowest and some with a bond opened, and some in which the guest had changed places with a neighbour, on selected bonds only. The perfect crystal was searched likewise, with 11 in DFT, some from such a change of places.", "known_errors": "This kind of calculation missed its small check against measurements. In Si, r²SCAN binds neutral O 44% and neutral B 90% more strongly than measured, and neutral Au 53% more weakly, though measurements average over sites. A weaker check of sites, mostly against images of nitride alloys, passed with 9 of 10: in eight cases in GaN, AlN and diamond (four from one experiment) r²SCAN puts the solute on the observed side of the core, as its size alone would, and in GaN it picks the dislocation that gathers more Al, but not the one that gathers more Mg. Binding energies in other hosts, and the charge levels, are unchecked. In 15 repeats, a cell with 1.8 times the atoms changed r²SCAN's binding by 0.025 eV (3%) on average, and by up to 0.08 eV (20%) for a charged dopant in GaAs. In 5, a longer line changed it by 0.016 eV (1%) on average. In 29 random cases, two searches from different seeds, one twice as wide and neither with exchanges of atoms, gave main values within 0.05 eV in 25. For a vacancy and an interstitial in SiC they differed by 0.6 and 0.7 eV (19 and 66%). In 6 cases the energy at some charge differed by over 0.1 eV, so the other charges and the levels are less sure. On 67 bindings in 14 semiconductors, r²SCAN in VASP differed by 0.024 eV (2%) on average, and at most by 0.18 eV (43%), for Cu in InP. That leaves out five in which VASP ended in another spin state, and those in which it gave no value. In 58 tests of r²SCAN, PBEsol and RPBE on small cells, these settings gave forces within 0.5% of those at 600 eV with the default cores.", "charge": {"at_the_core": 1, "in_the_perfect_crystal": 1}, "binding_energy_eV": {"r²SCAN": 1.46, "HSE06": 1.49, "dielectric-dependent r²SCAN hybrid": 1.54}, "agreement": "All find attraction. They span 0.08 eV, or 5% of their mean size.", "by_charge": {"+1": {"r²SCAN at the core": "3 Si at 1.75–1.79 Å, 0.0 μB", "r²SCAN in the perfect crystal": "3 Si at 1.78–1.79 Å, 0.0 μB", "binding_eV": {"r²SCAN": 1.46, "HSE06": 1.49}}, "0": {"r²SCAN at the core": "3 Si at 1.75–1.77 Å, 1.0 μB", "r²SCAN in the perfect crystal": "3 Si at 1.77 Å, 1.0 μB", "binding_eV": {"r²SCAN": 1.89, "HSE06": 1.7}}, "−1": {"r²SCAN at the core": "3 Si at 1.74–1.76 Å, 0.0 μB", "r²SCAN in the perfect crystal": "3 C at 1.56–1.57 Å, 0.0 μB, and metastable, as freeing carriers to a band gains 3.81 eV"}, "−2": {"r²SCAN at the core": "3 C at 1.41–1.53 Å, 1.0 μB, but not stable while the clean core is neutral, so the core itself may hold these carriers", "r²SCAN in the perfect crystal": "not calculated"}, "−3": {"r²SCAN at the core": "leaves electrons in a band", "r²SCAN in the perfect crystal": "not calculated"}}, "charge_levels": {"about": "Transitions between the charges that count, in eV above the perfect crystal's valence edge, so with no shallow, hydrogen-like ones. HSE06 has only the charges that r²SCAN makes stable, or nearly so, in or near its gap, at the core or in the crystal. The core's are given only within the window in which the clean core stays neutral, as judged by the clean array's bands and by opening a bond to trap two carriers.", "r²SCAN": {"crystal's_gap": 1.72, "in_the_perfect_crystal": {"+1/0": 1.31}, "window": [0.49, 1.72], "at_the_core": {"+1/0": 0.89, "0/−1": 1.44}, "binding_eV_with_the_Fermi_level_at_the_window's_ends": [1.46, 2.16]}, "HSE06": {"crystal's_gap": 2.23, "in_the_perfect_crystal": {"+1/0": 1.73}, "window": [0.53, 2.23], "at_the_core": {"+1/0": 1.53, "0/−1": 1.81}, "binding_eV_with_the_Fermi_level_at_the_window's_ends": [1.49, 2.11]}}, "by_place": {"about": "r²SCAN's binding at each unlike place that it relaxed, with the charge +1 there and in the perfect crystal. In the crystal the guest has changed places with a neighbour, so a place where it has kept its site is omitted, unless that is the best. Where the guest has left its site, x and y are its own, and the volume is that site's.", "columns": ["x from the core's middle (Å)", "y", "the clean site's volume (% over the crystal's)", "nearest atoms", "binding (eV)"], "rows": [[0.8, -3.0, 0.4, "3 Si at 1.75–1.79 Å", 1.46], [2.4, -0.5, -0.3, "3 Si at 1.76–1.81 Å", 0.96], [-2.7, -0.5, 0.7, "3 Si at 1.77–1.81 Å", 0.94], [-1.3, -5.5, -3.4, "3 Si at 1.77–1.79 Å", 0.88], [0.7, -3.0, 0.4, "1 C + 3 Si at 1.65–1.93 Å", 0.14], [0.7, -3.2, -3.4, "1 C + 3 Si at 1.69–1.96 Å", 0.14], [-0.4, -0.6, 10.7, "1 C + 2 Si at 1.56–1.79 Å", -0.13], [-0.4, -0.5, 0.7, "2 C + 1 Si at 1.59–1.93 Å", -0.86]]}, "structures_in_r²SCAN": {"about": "Of the main states. Atoms are given in Å from the guest, with z along the line, and at the core y normal to {111}. The crystal's nearest neighbours are 1.89 Å apart. A Löwdin charge depends on its basis, and suits only a comparison of the two places.", "clean_core": {"period_ang": 6.16, "in_6.16_ang_of_line": {"rings_of_3_4_5_or_7_atoms": {"5": 3}, "atoms_without_their_four_usual_neighbours": {"C bonded to 1 C and 3 Si": 2}}, "shortest_and_longest_bonds_ang": {"Si–C": [1.81, 1.98], "C–C": [1.74, 1.74]}, "least_and_greatest_bond_angle_deg": [89, 128]}, "at_the_core": {"ang_from_the_core's_middle": 3.1, "side": "the extra half-plane's (compressed)", "clean_site's_Voronoi_volume_percent_over_the_crystal's": 0.4, "clean_site's_neighbours": {"C": 4}, "electron's_potential_energy_at_the_clean_site_over_the_far_atoms'_eV": 0.08, "nearest_atoms": "3 Si at 1.75–1.79 Å", "ang_off_its_site": 2.24, "host_atoms_that_moved_over_0.3_bonds": 1, "Lowdin_charge_e": -0.96, "moment_added_to_the_cell_muB": 0.0, "charge_correction_eV": 0.09, "shape": "The guest has left its site and is bonded to Si, as when it changes places with a neighbour. The clean site is the one that it has left.", "atoms": ["N 0.00 0.00 0.00", "Si 1.62 0.68 0.04", "Si -0.90 0.60 -1.39", "Si -0.07 -1.78 0.19", "C -1.25 0.74 2.45", "C -0.03 -0.06 -2.89", "C -2.67 0.06 -1.12", "C 0.82 -2.46 -1.32", "C 1.44 2.55 -0.01", "C 2.56 0.08 -1.46", "C 2.48 0.08 1.60", "C -1.83 -2.40 0.33", "C 0.79 -2.40 1.73", "C -0.22 0.03 3.22", "C -0.94 2.42 -1.93", "C -2.53 0.13 2.03"]}, "in_the_perfect_crystal": {"nearest_atoms": "3 Si at 1.78–1.79 Å", "ang_off_its_site": 2.13, "host_atoms_that_moved_over_0.3_bonds": 1, "Lowdin_charge_e": -0.94, "moment_added_to_the_cell_muB": 0.0, "charge_correction_eV": 0.09, "shape": "The guest has left its site and is bonded to Si, as when it changes places with a neighbour.", "atoms": ["N 0.00 0.00 0.00", "Si 1.73 0.43 0.00", "Si -0.86 0.43 -1.50", "Si -0.86 0.43 1.50", "C 0.00 -2.60 0.00", "C -0.89 2.30 -1.54", "C -0.89 2.30 1.54", "C 1.78 2.30 0.00", "C 2.62 -0.24 -1.52", "C 2.62 -0.24 1.52", "C -2.62 -0.24 -1.51", "C -2.62 -0.24 1.52", "C 0.00 -0.24 -3.04", "C 0.00 -0.24 3.04", "C -1.52 -2.75 0.00", "C 0.76 -2.75 -1.32", "C 0.76 -2.75 1.32"]}}, "run_times": ["r²SCAN relaxation of the host alone in the dipole's cell, with a search for lower electronic states, in our DFT code (576 atoms): 290 s on 16 vCPUs (AMD EPYC).", "a search of a defect's sites and shapes, with the learned potential PET-MAD, 2 runs (576 atoms): 448 to 476 s each on 16 vCPUs (AMD EPYC).", "r²SCAN relaxation of the defect in the dipole's cell, with a search for lower electronic states, in our DFT code, 39 runs (576 atoms): 17 to 60 s each on one H100.", "relaxations with a learned potential, and not DFT, 9 runs (576 atoms): 5 to 18 s each on one shared H100.", "r²SCAN relaxation of the host after the guest has left, in the dipole's cell, with a search for lower electronic states, in our DFT code, 4 runs (576 atoms): 19 to 22 s each on one H100.", "HSE06 single point of the defect in the dipole's cell, with a search for lower electronic states, in our DFT code, 3 runs (576 atoms): 29 to 32 s each on one H100.", "HSE06 single point of the host alone in the dipole's cell, with a search for lower electronic states, in our DFT code (576 atoms): 27 s on one H200.", "r²SCAN relaxation of carriers that the clean core traps, in the dipole's cell, with a search for lower electronic states, in our DFT code, 2 runs (576 atoms): 24 to 25 s each on one H100.", "HSE06 single point of carriers that the clean core traps, in the dipole's cell, with a search for lower electronic states, in our DFT code (576 atoms): 36 s on one H100.", "dielectric-dependent r²SCAN hybrid single point of the defect in the dipole's cell, with a search for lower electronic states, in our DFT code (576 atoms): 39 s on one H100.", "dielectric-dependent r²SCAN hybrid single point of the host alone in the dipole's cell, with a search for lower electronic states, in our DFT code (576 atoms): 38 s on one H200.", "r²SCAN relaxation of the host alone in the perfect supercell, with a search for lower electronic states, in our DFT code (576 atoms): 245 s on 16 vCPUs (AMD EPYC).", "r²SCAN relaxation of the defect in the perfect supercell, with a search for lower electronic states, in our DFT code, 11 runs (576 atoms): 19 to 56 s each on one H100.", "HSE06 single point of the defect in the perfect supercell, with a search for lower electronic states, in our DFT code, 2 runs (576 atoms): 33 to 43 s each on one H100.", "HSE06 single point of the host alone in the perfect supercell, with a search for lower electronic states, in our DFT code (576 atoms): 29 s on one H200.", "dielectric-dependent r²SCAN hybrid single point of the defect in the perfect supercell, with a search for lower electronic states, in our DFT code (576 atoms): 40 s on one H100.", "dielectric-dependent r²SCAN hybrid single point of the host alone in the perfect supercell, with a search for lower electronic states, in our DFT code (576 atoms): 36 s on one H200."]}